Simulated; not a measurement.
{"formula": "FeW3(PO4)6", "space_group": "P1", "property": "infrared spectrum", "method": {"name": "r²SCAN+U (U = 2.5 eV on Fe and 3 eV on W), from the harmonic vibrations at Γ and the Born charges, with those charges from Berry phases, and with the electronic permittivity in HSE06", "program": "dft", "known_error": "In our tests of r²SCAN on 200 measured infrared and Raman lines of 41 crystals, half of the frequencies were within 1.6% and nine in ten within 7%, soft ones worst, but no intensity was compared with a measurement; none of those tests was on a magnet."}, "notes": ["In our tests HSE06's electronic permittivity was 5% below the measured one in MnO, and 7 to 25% below PBEsol+U's in four oxides.", "By symmetry, the optical modes are 99A, seen in both Raman and infrared spectra.", "Only a few kinds of bond are examined in naming a mode's motion, so it may also stretch others.", "The lines are at their harmonic, transverse frequencies. Stability away from Γ wasn't calculated. Intensities are areas, averaged over directions and for a mole of the formula as it's written. A relative one has the largest as 100. Only the main shares of the kinetic energy are given.", "The values leave out spin–orbit coupling.", "The remaining notes are on the crystal's structure and ground state.", "The gap in r²SCAN+U may be too narrow, but a U on Mo or W can also open a gap in a crystal that is really a metal.", "The magnetic orders were compared without spin–orbit coupling, which is strong on W, and can change which is lowest.", "r²SCAN+U can choose the wrong magnetic order, or give one to a crystal that really has none.", "With a U, an order of the d orbitals can distort a crystal far more than it really does."], "caution": "Some of these results are doubtful; see the notes after them.", "values": {"infrared_active_lines": 99, "strongest_line_cm-1": 873, "its_intensity_km_per_mol": 4015, "total_intensity_km_per_mol": 48455, "highest_polar_longitudinal_frequency_cm-1": 1291, "lines": [{"frequency_cm-1": 50, "symmetry": "A", "relative_intensity": 0, "raman_active": true, "kinetic_energy": "O 81%", "motion": "turns PO₄ groups"}, {"frequency_cm-1": 61, "symmetry": "A", "relative_intensity": 0, "raman_active": true, "kinetic_energy": "O 83%", "motion": "turns PO₄ groups"}, {"frequency_cm-1": 97, "symmetry": "A", "relative_intensity": 0, "raman_active": true, "kinetic_energy": "O 80%", "motion": "turns PO₄ groups"}, {"frequency_cm-1": 107, "symmetry": "A", "relative_intensity": 0, "raman_active": true, "kinetic_energy": "O 69%, W 21%"}, {"frequency_cm-1": 108, "symmetry": "A", "relative_intensity": 0, "raman_active": true, "kinetic_energy": "O 66%, W 23%"}, {"frequency_cm-1": 115, "symmetry": "A", "relative_intensity": 0, "raman_active": true, "kinetic_energy": "O 50%, W 42%"}, {"frequency_cm-1": 120, "symmetry": "A", "relative_intensity": 0, "raman_active": true, "kinetic_energy": "O 49%, W 43%"}, {"frequency_cm-1": 127, "symmetry": "A", "relative_intensity": 0, "raman_active": true, "kinetic_energy": "O 65%, W 28%"}, {"frequency_cm-1": 131, "symmetry": "A", "relative_intensity": 0, "raman_active": true, "kinetic_energy": "O 45%, W 35%, P 16%"}, {"frequency_cm-1": 137, "symmetry": "A", "relative_intensity": 0, "raman_active": true, "kinetic_energy": "O 55%, W 25%, P 18%"}, {"frequency_cm-1": 140, "symmetry": "A", "relative_intensity": 0, "raman_active": true, "kinetic_energy": "O 52%, W 31%"}, {"frequency_cm-1": 143, "symmetry": "A", "relative_intensity": 0, "raman_active": true, "kinetic_energy": "O 54%, W 26%, P 19%"}, {"frequency_cm-1": 144, "symmetry": "A", "relative_intensity": 0, "raman_active": true, "kinetic_energy": "O 60%, W 24%"}, {"frequency_cm-1": 152, "symmetry": "A", "relative_intensity": 0, "raman_active": true, "kinetic_energy": "O 64%, P 17%, W 16%"}, {"frequency_cm-1": 160, "symmetry": "A", "relative_intensity": 0, "raman_active": true, "kinetic_energy": "O 58%, Fe 16%"}, {"frequency_cm-1": 163, "symmetry": "A", "relative_intensity": 0, "raman_active": true, "kinetic_energy": "O 59%, W 19%, P 17%"}, {"frequency_cm-1": 167, "symmetry": "A", "relative_intensity": 0, "raman_active": true, "kinetic_energy": "O 55%, P 18%, W 16%"}, {"frequency_cm-1": 170, "symmetry": "A", "relative_intensity": 0, "raman_active": true, "kinetic_energy": "O 62%"}, {"frequency_cm-1": 187, "symmetry": "A", "relative_intensity": 1, "raman_active": true, "kinetic_energy": "O 73%"}, {"frequency_cm-1": 194, "symmetry": "A", "relative_intensity": 1, "raman_active": true, "kinetic_energy": "O 87%", "motion": "turns PO₄ groups"}, {"frequency_cm-1": 205, "symmetry": "A", "relative_intensity": 5, "raman_active": true, "kinetic_energy": "O 80%"}, {"frequency_cm-1": 210, "symmetry": "A", "relative_intensity": 1, "raman_active": true, "kinetic_energy": "O 76%"}, {"frequency_cm-1": 217, "symmetry": "A", "relative_intensity": 7, "raman_active": true, "kinetic_energy": "O 77%"}, {"frequency_cm-1": 218, "symmetry": "A", "relative_intensity": 3, "raman_active": true, "kinetic_energy": "O 75%"}, {"frequency_cm-1": 226, "symmetry": "A", "relative_intensity": 6, "raman_active": true, "kinetic_energy": "O 80%"}, {"frequency_cm-1": 232, "symmetry": "A", "relative_intensity": 1, "raman_active": true, "kinetic_energy": "O 68%, W 21%"}, {"frequency_cm-1": 235, "symmetry": "A", "relative_intensity": 1, "raman_active": true, "kinetic_energy": "O 69%"}, {"frequency_cm-1": 239, "symmetry": "A", "relative_intensity": 1, "raman_active": true, "kinetic_energy": "O 77%"}, {"frequency_cm-1": 251, "symmetry": "A", "relative_intensity": 1, "raman_active": true, "kinetic_energy": "O 75%, W 17%", "motion": "turns PO₄ groups"}, {"frequency_cm-1": 255, "symmetry": "A", "relative_intensity": 9, "raman_active": true, "kinetic_energy": "O 66%, Fe 20%"}, {"frequency_cm-1": 260, "symmetry": "A", "relative_intensity": 9, "raman_active": true, "kinetic_energy": "O 75%"}, {"frequency_cm-1": 276, "symmetry": "A", "relative_intensity": 6, "raman_active": true, "kinetic_energy": "O 49%, Fe 26%, W 20%"}, {"frequency_cm-1": 280, "symmetry": "A", "relative_intensity": 3, "raman_active": true, "kinetic_energy": "O 53%, Fe 29%, W 15%"}, {"frequency_cm-1": 285, "symmetry": "A", "relative_intensity": 18, "raman_active": true, "kinetic_energy": "O 80%"}, {"frequency_cm-1": 292, "symmetry": "A", "relative_intensity": 0, "raman_active": true, "kinetic_energy": "O 85%"}, {"frequency_cm-1": 304, "symmetry": "A", "relative_intensity": 8, "raman_active": true, "kinetic_energy": "O 78%"}, {"frequency_cm-1": 308, "symmetry": "A", "relative_intensity": 4, "raman_active": true, "kinetic_energy": "O 73%"}, {"frequency_cm-1": 314, "symmetry": "A", "relative_intensity": 47, "raman_active": true, "kinetic_energy": "O 70%, W 18%"}, {"frequency_cm-1": 318, "symmetry": "A", "relative_intensity": 5, "raman_active": true, "kinetic_energy": "O 86%"}, {"frequency_cm-1": 322, "symmetry": "A", "relative_intensity": 35, "raman_active": true, "kinetic_energy": "O 83%"}, {"frequency_cm-1": 324, "symmetry": "A", "relative_intensity": 11, "raman_active": true, "kinetic_energy": "O 86%"}, {"frequency_cm-1": 334, "symmetry": "A", "relative_intensity": 43, "raman_active": true, "kinetic_energy": "O 84%"}, {"frequency_cm-1": 349, "symmetry": "A", "relative_intensity": 2, "raman_active": true, "kinetic_energy": "O 82%"}, {"frequency_cm-1": 360, "symmetry": "A", "relative_intensity": 4, "raman_active": true, "kinetic_energy": "O 85%"}, {"frequency_cm-1": 368, "symmetry": "A", "relative_intensity": 9, "raman_active": true, "kinetic_energy": "O 95%", "motion": "bends PO₄ groups"}, {"frequency_cm-1": 373, "symmetry": "A", "relative_intensity": 0, "raman_active": true, "kinetic_energy": "O 86%"}, {"frequency_cm-1": 381, "symmetry": "A", "relative_intensity": 6, "raman_active": true, "kinetic_energy": "O 95%", "motion": "bends PO₄ groups"}, {"frequency_cm-1": 405, "symmetry": "A", "relative_intensity": 2, "raman_active": true, "kinetic_energy": "O 95%", "motion": "bends PO₄ groups"}, {"frequency_cm-1": 406, "symmetry": "A", "relative_intensity": 1, "raman_active": true, "kinetic_energy": "O 95%", "motion": "bends PO₄ groups"}, {"frequency_cm-1": 407, "symmetry": "A", "relative_intensity": 0, "raman_active": true, "kinetic_energy": "O 97%", "motion": "bends PO₄ groups"}, {"frequency_cm-1": 415, "symmetry": "A", "relative_intensity": 1, "raman_active": true, "kinetic_energy": "O 95%", "motion": "bends PO₄ groups"}, {"frequency_cm-1": 420, "symmetry": "A", "relative_intensity": 0, "raman_active": true, "kinetic_energy": "O 96%", "motion": "bends PO₄ groups"}, {"frequency_cm-1": 430, "symmetry": "A", "relative_intensity": 0, "raman_active": true, "kinetic_energy": "O 94%", "motion": "bends PO₄ groups"}, {"frequency_cm-1": 431, "symmetry": "A", "relative_intensity": 0, "raman_active": true, "kinetic_energy": "O 96%", "motion": "bends PO₄ groups"}, {"frequency_cm-1": 436, "symmetry": "A", "relative_intensity": 0, "raman_active": true, "kinetic_energy": "O 91%", "motion": "bends PO₄ groups"}, {"frequency_cm-1": 440, "symmetry": "A", "relative_intensity": 0, "raman_active": true, "kinetic_energy": "O 94%", "motion": "bends PO₄ groups"}, {"frequency_cm-1": 446, "symmetry": "A", "relative_intensity": 2, "raman_active": true, "kinetic_energy": "O 96%", "motion": "bends PO₄ groups"}, {"frequency_cm-1": 530, "symmetry": "A", "relative_intensity": 1, "raman_active": true, "kinetic_energy": "O 60%, P 40%", "motion": "bends PO₄ groups"}, {"frequency_cm-1": 535, "symmetry": "A", "relative_intensity": 2, "raman_active": true, "kinetic_energy": "O 60%, P 39%", "motion": "bends PO₄ groups"}, {"frequency_cm-1": 542, "symmetry": "A", "relative_intensity": 1, "raman_active": true, "kinetic_energy": "O 53%, P 41%", "motion": "bends PO₄ groups"}, {"frequency_cm-1": 552, "symmetry": "A", "relative_intensity": 2, "raman_active": true, "kinetic_energy": "O 49%, P 47%", "motion": "bends PO₄ groups"}, {"frequency_cm-1": 554, "symmetry": "A", "relative_intensity": 1, "raman_active": true, "kinetic_energy": "O 52%, P 46%", "motion": "bends PO₄ groups"}, {"frequency_cm-1": 558, "symmetry": "A", "relative_intensity": 0, "raman_active": true, "kinetic_energy": "O 57%, P 42%", "motion": "bends PO₄ groups"}, {"frequency_cm-1": 567, "symmetry": "A", "relative_intensity": 3, "raman_active": true, "kinetic_energy": "O 56%, P 39%", "motion": "bends PO₄ groups"}, {"frequency_cm-1": 572, "symmetry": "A", "relative_intensity": 3, "raman_active": true, "kinetic_energy": "O 56%, P 41%", "motion": "bends PO₄ groups"}, {"frequency_cm-1": 579, "symmetry": "A", "relative_intensity": 1, "raman_active": true, "kinetic_energy": "O 57%, P 38%", "motion": "bends PO₄ groups"}, {"frequency_cm-1": 580, "symmetry": "A", "relative_intensity": 0, "raman_active": true, "kinetic_energy": "O 55%, P 43%", "motion": "bends PO₄ groups"}, {"frequency_cm-1": 589, "symmetry": "A", "relative_intensity": 0, "raman_active": true, "kinetic_energy": "O 53%, P 41%", "motion": "bends PO₄ groups"}, {"frequency_cm-1": 594, "symmetry": "A", "relative_intensity": 0, "raman_active": true, "kinetic_energy": "O 51%, P 42%", "motion": "bends PO₄ groups"}, {"frequency_cm-1": 626, "symmetry": "A", "relative_intensity": 4, "raman_active": true, "kinetic_energy": "O 55%, P 43%", "motion": "bends PO₄ groups"}, {"frequency_cm-1": 629, "symmetry": "A", "relative_intensity": 9, "raman_active": true, "kinetic_energy": "O 57%, P 42%", "motion": "bends PO₄ groups"}, {"frequency_cm-1": 632, "symmetry": "A", "relative_intensity": 5, "raman_active": true, "kinetic_energy": "O 54%, P 45%", "motion": "bends PO₄ groups"}, {"frequency_cm-1": 649, "symmetry": "A", "relative_intensity": 1, "raman_active": true, "kinetic_energy": "O 60%, P 36%", "motion": "bends PO₄ groups"}, {"frequency_cm-1": 656, "symmetry": "A", "relative_intensity": 2, "raman_active": true, "kinetic_energy": "O 57%, P 38%", "motion": "bends PO₄ groups"}, {"frequency_cm-1": 663, "symmetry": "A", "relative_intensity": 1, "raman_active": true, "kinetic_energy": "O 59%, P 36%", "motion": "bends PO₄ groups"}, {"frequency_cm-1": 873, "symmetry": "A", "relative_intensity": 100, "raman_active": true, "kinetic_energy": "O 75%, P 25%", "motion": "stretches P–O antisymmetrically"}, {"frequency_cm-1": 880, "symmetry": "A", "relative_intensity": 76, "raman_active": true, "kinetic_energy": "O 75%, P 25%", "motion": "stretches P–O antisymmetrically"}, {"frequency_cm-1": 891, "symmetry": "A", "relative_intensity": 93, "raman_active": true, "kinetic_energy": "O 72%, P 28%", "motion": "stretches P–O antisymmetrically"}, {"frequency_cm-1": 912, "symmetry": "A", "relative_intensity": 2, "raman_active": true, "kinetic_energy": "O 74%, P 26%", "motion": "stretches P–O antisymmetrically"}, {"frequency_cm-1": 932, "symmetry": "A", "relative_intensity": 81, "raman_active": true, "kinetic_energy": "O 73%, P 27%", "motion": "stretches P–O antisymmetrically"}, {"frequency_cm-1": 957, "symmetry": "A", "relative_intensity": 76, "raman_active": true, "kinetic_energy": "O 67%, P 33%", "motion": "stretches P–O antisymmetrically"}, {"frequency_cm-1": 968, "symmetry": "A", "relative_intensity": 98, "raman_active": true, "kinetic_energy": "O 64%, P 36%", "motion": "stretches P–O antisymmetrically"}, {"frequency_cm-1": 982, "symmetry": "A", "relative_intensity": 89, "raman_active": true, "kinetic_energy": "O 69%, P 31%", "motion": "stretches P–O antisymmetrically"}, {"frequency_cm-1": 1021, "symmetry": "A", "relative_intensity": 53, "raman_active": true, "kinetic_energy": "O 69%, P 31%", "motion": "stretches P–O antisymmetrically"}, {"frequency_cm-1": 1025, "symmetry": "A", "relative_intensity": 12, "raman_active": true, "kinetic_energy": "O 69%, P 30%", "motion": "stretches P–O antisymmetrically"}, {"frequency_cm-1": 1053, "symmetry": "A", "relative_intensity": 11, "raman_active": true, "kinetic_energy": "O 91%", "motion": "stretches P–O"}, {"frequency_cm-1": 1058, "symmetry": "A", "relative_intensity": 9, "raman_active": true, "kinetic_energy": "O 93%", "motion": "stretches P–O"}, {"frequency_cm-1": 1080, "symmetry": "A", "relative_intensity": 2, "raman_active": true, "kinetic_energy": "O 94%", "motion": "stretches P–O"}, {"frequency_cm-1": 1087, "symmetry": "A", "relative_intensity": 16, "raman_active": true, "kinetic_energy": "O 94%", "motion": "stretches P–O"}, {"frequency_cm-1": 1090, "symmetry": "A", "relative_intensity": 12, "raman_active": true, "kinetic_energy": "O 90%", "motion": "stretches P–O"}, {"frequency_cm-1": 1117, "symmetry": "A", "relative_intensity": 1, "raman_active": true, "kinetic_energy": "O 95%", "motion": "stretches P–O"}, {"frequency_cm-1": 1133, "symmetry": "A", "relative_intensity": 11, "raman_active": true, "kinetic_energy": "O 69%, P 30%", "motion": "stretches P–O antisymmetrically"}, {"frequency_cm-1": 1149, "symmetry": "A", "relative_intensity": 17, "raman_active": true, "kinetic_energy": "O 65%, P 34%", "motion": "stretches P–O antisymmetrically"}, {"frequency_cm-1": 1164, "symmetry": "A", "relative_intensity": 50, "raman_active": true, "kinetic_energy": "O 65%, P 35%", "motion": "stretches P–O antisymmetrically"}, {"frequency_cm-1": 1166, "symmetry": "A", "relative_intensity": 45, "raman_active": true, "kinetic_energy": "O 63%, P 36%", "motion": "stretches P–O antisymmetrically"}, {"frequency_cm-1": 1175, "symmetry": "A", "relative_intensity": 40, "raman_active": true, "kinetic_energy": "O 64%, P 36%", "motion": "stretches P–O antisymmetrically"}, {"frequency_cm-1": 1195, "symmetry": "A", "relative_intensity": 7, "raman_active": true, "kinetic_energy": "O 72%, P 28%", "motion": "stretches P–O antisymmetrically"}, {"frequency_cm-1": 1205, "symmetry": "A", "relative_intensity": 5, "raman_active": true, "kinetic_energy": "O 71%, P 29%", "motion": "stretches P–O antisymmetrically"}, {"frequency_cm-1": 1288, "symmetry": "A", "relative_intensity": 2, "raman_active": true, "kinetic_energy": "O 63%, P 37%", "motion": "stretches P–O antisymmetrically"}]}, "structure": {"cell": {"a": 8.557, "b": 8.57, "c": 8.818, "alpha": 118.71, "beta": 90.03, "gamma": 119.8}, "sites": [["Fe", "1a", 0, 0, 0], ["W", "1a", 0.2133, 0.4262, 0.6469], ["W", "1a", 0.5029, 0.9986, 0.496], ["W", "1a", 0.7132, 0.4202, 0.1384], ["P", "1a", 0.1127, 0.4914, 0.3124], ["P", "1a", 0.3198, 0.2095, 0.8195], ["P", "1a", 0.3873, 0.2086, 0.3151], ["P", "1a", 0.6088, 0.9307, 0.8274], ["P", "1a", 0.8272, 0.9311, 0.3204], ["P", "1a", 0.8892, 0.4962, 0.8181], ["O", "1a", 0.0803, 0.5217, 0.794], ["O", "1a", 0.1156, 0.3176, 0.1526], ["O", "1a", 0.1399, 0.4982, 0.4872], ["O", "1a", 0.1609, 0.0497, 0.8445], ["O", "1a", 0.2143, 0.0482, 0.153], ["O", "1a", 0.2638, 0.7107, 0.3474], ["O", "1a", 0.291, 0.3699, 0.8145], ["O", "1a", 0.3492, 0.3348, 0.4909], ["O", "1a", 0.3578, 0.0952, 0.6437], ["O", "1a", 0.4499, 0.7147, 0.7941], ["O", "1a", 0.4515, 0.0852, 0.3506], ["O", "1a", 0.508, 0.3572, 0.9822], ["O", "1a", 0.5574, 0.3815, 0.3014], ["O", "1a", 0.5567, 0.9311, 0.6573], ["O", "1a", 0.6004, 0.104, 0.9928], ["O", "1a", 0.6331, 0.8876, 0.343], ["O", "1a", 0.7394, 0.2904, 0.6375], ["O", "1a", 0.7968, 0.9612, 0.8471], ["O", "1a", 0.821, 0.7325, 0.2809], ["O", "1a", 0.8538, 0.9688, 0.1702], ["O", "1a", 0.8623, 0.4552, 0.9699], ["O", "1a", 0.8918, 0.6854, 0.8523], ["O", "1a", 0.9181, 0.4651, 0.276], ["O", "1a", 0.9847, 0.1245, 0.5046]], "relaxed_in": "r²SCAN+U (U = 2.5 eV on Fe and 3 eV on W)", "starting_structure": "a calculated one from the Materials Project"}, "ground_state": {"method": "r²SCAN+U", "program": "dft", "energy_above_hull_meV_per_atom": 3, "magnetic_order": "ferrimagnetic"}, "notes_on_the_results": {"notes": ["The second strongest line, at 968 cm⁻¹, is 98% as strong as the strongest, so a small error could make them change places.", "The Born charges, as means over directions and each element's atoms, are 4.34 for Fe, 6.63 for W, 4.67 for P and −2.18 for O. A line's dipole needn't follow from the mean Born charges, since their principal values run from 3.29 to 5.90 for P and from −5.58 to −0.72 for O.", "The remaining notes are on the crystal's structure and ground state.", "The crystal's relaxation began in space group R3 with 34 atoms in the primitive cell, and didn't keep that symmetry."]}, "run_times": {"this_property": ["r²SCAN+U finite-difference Γ-point phonons with their ground state (34 atoms, 48 k-points, spin-polarised): 4.1 h on 16 vCPUs (Intel Xeon).", "r²SCAN+U single point with Berry-phase polarisation, 205 runs (34 atoms, 5×5×5 k-mesh, spin-polarised): 75 s to 9.0 min each on 16 vCPUs, summing to 9.9 h.", "HSE06 single point (34 atoms, 3×3×3 k-mesh, spin-polarised): 32 min on 16 vCPUs (Intel Xeon).", "HSE06 DFPT permittivity and Born charges with their ground state (34 atoms, 3×3×3 k-mesh, further k-points of its own for the field's response, spin-polarised): 46 min on 32 vCPUs (Intel Xeon).", "Together these used 256 vCPU-hours."]}}